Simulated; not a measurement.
{"formula": "Ba2Pt3O8", "space_group": "C2/m", "property": "orbital make-up of the electronic states", "method": {"name": "r²SCAN, with Löwdin's projections of the states", "program": "our DFT code", "known_error": "In our tests on 61 crystals, our DFT code and VASP agreed within 0.05 eV on a centre and 1 point on a share nine times in ten, but another choice of orbitals often changes a share by 10 to 60% of itself, and typically moves a centre by 0.1 eV, or by 0.3 for an early metal's d and 0.7 for a metal's p."}, "notes": ["Our DFT code projects the states on free atoms' orbitals, made orthogonal by Löwdin's method, and our own script averages over energy, so counts and shares are approximate.", "A shell's centre is the mean energy of the middle 80% of its filled states, over all its element's atoms, and its marks are the means around their 10% and 90% points. Its count includes its share of the bonds, so a formally empty shell has one too.", "What a shell has below the lowest energy that is counted, as in the 2s bands of N, O and F, is left out, so its count can be short.", "Energies are from the valence-band top, and states are counted down to −12 eV, or −17 for Ba 5p. A shell may have gaps between its marks, so its centre is a mean and needn't be a level. Weight in a distant band can pull a mark far out, and the centre too.", "The shares of the highest filled and the lowest empty state are means over any states that are degenerate with them. Those within 0.3 eV can differ, since a flatter band nearby can outweigh that state.", "The rest of the states lies in shells that aren't named, such as most elements' outer s, or in no orbital, as between the atoms. Most metals' empty p shells aren't projected on, so their neighbours' counts and shares take in part of that weight.", "The empty d shell of Ba is projected on for the shares, and not for the counts.", "The d shell of Ba is wide enough to take in part of the neighbours' states, so its weight in the filled states can be too high.", "These states are calculated without spin–orbit coupling, which would split Ba 5p and Pt 5d.", "The remaining notes are on the crystal's structure and ground state.", "In our tests on compounds of Rh, Ir, Pd, Pt or Au with oxygen or a halogen, the gap in r²SCAN was typically 30 to 50% narrower than HSE06's, which may itself be too wide."], "caution": "The crystal's structure or ground state is in some doubt; see the notes after the results.", "values": {"filled_shells": {"Ba 5p": {"electrons_per_atom": 5.9, "centre_eV": -11.86, "lower_mark_eV": -12.1, "upper_mark_eV": -10.1}, "Pt 5d": {"electrons_per_atom": 7.6, "centre_eV": -4.22, "lower_mark_eV": -7.3, "upper_mark_eV": -1.1}, "O 2p": {"electrons_per_atom": 5.0, "centre_eV": -4.06, "lower_mark_eV": -7.1, "upper_mark_eV": -1.2}}, "shares_within_0.3_eV_of_the_valence_band_top_percent": {"O 2p": 55, "Pt 5d": 38, "Ba 5d": 2, "the rest": 5}, "shares_within_0.3_eV_of_the_conduction_band_bottom_percent": {"Pt 5d": 50, "O 2p": 33, "Ba 5d": 5, "the rest": 11}, "shares_of_the_highest_filled_state_percent": {"O 2p": 57, "Pt 5d": 36, "Ba 5d": 1, "the rest": 6}, "shares_of_the_lowest_empty_state_percent": {"Pt 5d": 50, "O 2p": 30, "Ba 5d": 8, "the rest": 12}}, "structure": {"cell": {"a": 12.284, "b": 6.353, "c": 5.442, "beta": 109.95}, "sites": [["Ba", "4i", 0.2812, 0, 0.8282], ["Pt", "2a", 0, 0, 0], ["Pt", "4h", 0, 0.2519, 0.5], ["O", "4i", 0.0845, 0, 0.3973], ["O", "4i", 0.4086, 0, 0.5499], ["O", "8j", 0.0927, 0.2213, 0.8863]], "relaxed_in": "r²SCAN", "starting_structure": "a calculated one from the Alexandria database"}, "ground_state": {"method": "r²SCAN", "program": "our DFT code", "energy_above_hull_meV_per_atom": 36, "magnetic_order": "none"}, "notes_on_the_results": {"notes": ["The highest energy at which Ba 5p holds most of the states is −11.40 eV, and the next band begins 3.40 eV above that.", "The remaining notes are on the crystal's structure and ground state.", "Learned potentials relaxed some other structures of this formula and put them higher, and DFT didn't calculate them, so one may still be lower."]}, "run_times": {"this_property": ["Our DFT code, r²SCAN single point with density of states, 2 runs (13 atoms, 5×5×5 k-mesh, 1,100-point k-mesh for the density of states): 26 to 32 s each on 16 vCPUs (AMD EPYC).", "Of these, the runs added for the analysis of the shells (methods run: r²SCAN) used 6.9 vCPU-minutes.", "Of these, the runs added for the analysis of the band edges (methods run: r²SCAN) used 8.5 vCPU-minutes.", "A calculation may also rest on runs that weren't added for it."]}}